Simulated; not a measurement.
{"formula": "Ca5In3", "space_group": "I4/mcm", "property": "electric field gradients and quadrupole couplings", "method": {"name": "r²SCAN", "program": "dft", "known_error": "These runs use the DFT code's usual PAW data, as the ground state did."}, "notes": ["The gradients are for atoms at rest. Vzz is the tensor's principal value of largest size. A coupling is the size of eQVzz/h, for the isotope's tabulated quadrupole moment Q (Stone, IAEA, INDC(NDS)-0833, 2021). A site's number counts its element's sites in the structure's order.", "Spin–orbit coupling is left out, which can move the gradients at and beside In. In our tests it moved some heavy elements' by next to nothing, and Bi's in Bi₂Se₃ by over half.", "The gradients are those of the magnetic state, whose order, uneven filling of the orbitals or slight distortion can give a site a gradient or an asymmetry that the structure's symmetry forbids. Where it makes a site's atoms differ, the largest is given. An NQR line leaves out the hyperfine field of that order, which would split it."], "caution": "Some of these results are doubtful; see the notes after them.", "values": {"sites": {"Ca1": {"Vzz_1e21_V_per_m2": 1.65, "asymmetry": 0.0, "isotope": "43Ca", "quadrupole_coupling_size_MHz": 1.63, "highest_NQR_line_MHz": 0.348}, "Ca2": {"Vzz_1e21_V_per_m2": 1.04, "asymmetry": 0.04, "isotope": "43Ca", "quadrupole_coupling_size_MHz": 1.03, "highest_NQR_line_MHz": 0.22}, "In1": {"Vzz_1e21_V_per_m2": 3.15, "asymmetry": 0.0, "Vzz_axis": "along c (towards a neighbouring Ca)", "isotope": "115In", "quadrupole_coupling_size_MHz": 58.8, "highest_NQR_line_MHz": 9.81}, "In2": {"Vzz_1e21_V_per_m2": -8.14, "asymmetry": 0.78, "Vzz_axis": "at right angles to c (towards a neighbouring In)", "isotope": "115In", "quadrupole_coupling_size_MHz": 152, "highest_NQR_line_MHz": 24.0}}}, "structure": {"cell": {"a": 8.395, "c": 14.949}, "sites": [["Ca", "4c", 0, 0, 0], ["Ca", "16l", 0.1738, 0.6738, 0.1449], ["In", "4a", 0, 0, 0.25], ["In", "8h", 0.3795, 0.8795, 0]], "relaxed_in": "r²SCAN", "starting_structure": "a calculated one, made by putting other elements into a structure from the Materials Project or the Crystallography Open Database and relaxing it with the learned potential PET-OMat"}, "ground_state": {"method": "r²SCAN", "program": "dft", "energy_above_hull_meV_per_atom": 26, "magnetic_order": "ferromagnetic", "kind_of_order_is_decided_in_this_method": false}, "notes_on_the_results": {"notes": ["At Ca1 and Ca2, a coarser mesh of k-points may change the gradient by up to a quarter, or by 0.04 × 10²¹ V/m² where it is small.", "The remaining notes are on the crystal's structure and ground state.", "The magnetic order is undecided, since no order with opposed spins was tried. DFT often gives a metal weak moments that the real one lacks, so this one's may not be real."]}, "run_times": {"this_property": ["r²SCAN single point with electric field gradients (16 atoms, 432 k-points, spin-polarised): 1.7 min on 16 vCPUs (Intel Xeon).", "r²SCAN single point with electric field gradients on a coarser k-mesh as a check (16 atoms, 200 k-points, spin-polarised): 2.6 min on 4 vCPUs (Intel Xeon).", "Together these used 38 vCPU-minutes."]}}